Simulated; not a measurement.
{"formula": "MgF2", "space_group": "P4_2/mnm", "property": "point defect", "of": {"defect": "interstitial F"}, "method": {"name": "r²SCAN supercell at one k-point, searched from several starting structures in PBEsol, relaxed in VASP, given its energies by single points in our DFT code, corrected for its size, and set against HSE06's band edges, with VASP's changes of energy in a larger supercell of 192 atoms", "program": "VASP 6.6.1 for the supercells' structures, with our DFT code for their energies, our DFT code for the band edges and the permittivity, and pydefect 0.10.1 for the correction", "known_error": "This sort of defect wasn't checked systematically, but donors' levels deeper than 0.1 eV were 0.4 eV from measured ones on average, and anion vacancies' 0.6 eV; formation energies were 0.5 eV off for Schottky and Frenkel pairs, nearly all in halides, and a like calculation of neutral oxygen vacancies was 0.8 eV off; those tests had no larger supercell. All those tests but the oxygen vacancies' had VASP's energies for the supercells, and not our DFT code's. The cells weren't relaxed again in our DFT code, which would usually change the energies only slightly. A capture's relaxation and emission peak are more sensitive to that."}, "notes": ["Charges from +1 to −1 were calculated, in a supercell of 78 atoms whose images lie 9.7 Å apart. There, at one mean-value k-point, away from Γ, VASP relaxed eleven defect structures with PBEsol, and then, with r²SCAN, the best at each charge that the defect held. A relaxation stops, often at its first step in the second functional, once it is predicted to gain under 4 meV more in the first or 8 meV in the second, and that gain is counted. One that runs out of steps may have up to 50 meV left. The size correction (after Kumagai and Oba) uses a static permittivity of 4.6 to 5.4 by axis.", "The remaining notes are on the crystal's structure and ground state.", "The gap of a halide in r²SCAN is typically 25 to 35% too narrow, by our tests."], "values": {"host_band_gap_eV": 9.47, "stable_charges": [1, 0, -1], "transition_levels": [{"charges": "+1/0", "above_valence_band_eV": 0.81, "below_conduction_band_eV": 8.66}, {"charges": "0/-1", "above_valence_band_eV": 3.17, "below_conduction_band_eV": 6.3}], "formation_energy_with_fermi_level_at_valence_band_top_eV": {"+1": 1.72, "0": 2.53, "-1": 5.7}, "formation_energy_with_fermi_level_in_mid_gap_eV": 0.97, "growth_for_these_energies": {"favours_the_defect": "most", "chemical_potentials_from_elements_at_0_K_eV": {"F": -1.09}, "in_equilibrium_with": ["F₂ gas at 1000 K and 1 bar"]}, "opposite_growth": {"chemical_potentials_from_elements_at_0_K_eV": {"F": -5.75}, "in_equilibrium_with": ["elemental Mg"], "adds_to_formation_energy_eV": 4.66}, "unpaired_electrons": {"+1": 0, "0": 1, "-1": 0}, "capture_of_a_carrier": {"charge_before": 0, "captures": "electron", "zero_phonon_line_eV": 6.3, "relaxation_energy_eV": null, "mean_phonon_energy_meV": null, "huang_rhys_factor": null, "classical_barrier_to_nonradiative_capture_eV": null, "emission_peak_if_radiative_eV": null, "emission_width_at_300_K_eV": null}}, "structure": {"cell": {"a": 4.622, "c": 3.046}, "sites": [["Mg", "2a", 0, 0, 0], ["F", "4f", 0.3029, 0.3029, 0]], "relaxed_in": "r²SCAN", "starting_structure": "a measured one from the Crystallography Open Database"}, "ground_state": {"method": "r²SCAN", "program": "our DFT code", "energy_above_hull_meV_per_atom": 0, "magnetic_order": "none"}, "notes_on_the_results": {"notes": ["Aligned by the mean electrostatic potential, HSE06's valence-band top lies 1.12 eV below r²SCAN's, and its conduction-band bottom 0.31 eV above r²SCAN's, whose gap is 8.04 eV with the supercell's settings. Unless it is said below, a deep level stays put while those edges move, so its depth changes by that edge's shift.", "The formation energies and levels are from single points in our DFT code with r²SCAN, at the same k-point, on the structures that VASP relaxed: the perfect cell's and the defect's at charges of +1, 0 and −1. The elements' energies are our DFT code's too, as the chemical potentials are. The structures, the spins, the orbitals that decide which states count, the changes in the larger supercell and the relaxation that follows a capture are VASP's. So are r²SCAN's own gap and band edges above, and the energy by which the perfect crystal traps a carrier, which therefore compares only roughly with the energies here.", "With r²SCAN, VASP also relaxed the states that are stable or nearly so in a larger supercell, of 192 atoms whose images lie 13.1 Å apart, and corrected them likewise. That changed their energies by −0.01 eV at +1, −0.02 eV at 0 and +0.01 eV at −1. The results include those changes, while the structures, the relaxation that follows a capture and any other state's energy are the first cell's. Counting from the valence-band top, the first cell alone gave (+1/0) at 0.82 eV; (0/−1) at 3.14 eV.", "At a charge of −1, it has 4 Mg at 2.09 to 2.33 Å and 4 F at 2.22 to 2.46 Å, and one F atom has moved 1.0 Å away from it. At a charge of 0, with one unpaired electron and 90% of the atoms' spin on two F, it has 1 F at 1.88 Å and 2 Mg at 2.01 to 2.16 Å, and one F atom has moved 1.0 Å away from it. At a charge of +1, it has 2 F at 1.64 to 1.88 Å and 1 Mg at 2.00 Å.", "From its element at 0 K, whatever else that would form, it costs 1.09 eV less.", "At a charge of 0 the defect can capture an electron from the conduction-band bottom, which frees 6.30 eV. The energy that the atoms then give to phonons is too sensitive to the small forces that were left on the initial structure, so it isn't given, and nor is what follows from it. Any error in HSE06's gap passes into these energies.", "F₂ is taken as no richer than at 1000 K and 1 bar, and all else is at 0 K. With the Fermi level less than 3.77 eV below the conduction-band bottom its energy is below zero, so it would form until it had pushed the Fermi level back.", "The level (+1/0) lies inside r²SCAN's own valence band, and would leave the gap if it moved with that edge to HSE06's. By this method, the last hole at a charge of +1 is bound hardly more deeply, if at all, than one that traps itself in the perfect crystal, which gains 1.42 eV with its self-interaction avoided. So it may belong or pass to the host, and that charge may not be stable. Each charge's spin was chosen in PBEsol, at a k-point that splits degenerate levels, so a higher one may be the true one. Only the nearest neighbours are listed, so longer bonds may be left out. HSE06 often makes so wide a gap too narrow, by a few tenths of an eV or, in the widest, by over 2 eV, so levels may lie further from one edge or both than is given, and one just inside the true gap may be missed. The edges' error also passes into the formation energies of charged states, and of those with a shallow or localised carrier."]}, "run_times": {"this_property": ["Our DFT code, r²SCAN single point, 5 runs: from 5 s (6 atoms, 128 k-points) to 32 s (79 atoms, 1 k-point, spin-polarised) on 4 vCPUs (Intel Xeon), summing to 88 s.", "Our DFT code, HSE06 single point with band energies (6 atoms, 108 k-points, bands at 3 k-points): 8 s on 16 vCPUs (Intel Xeon).", "Our DFT code, r²SCAN single point with band energies (6 atoms, 490 k-points, bands at 4 k-points): 4 s on 4 vCPUs (AMD EPYC 9R45).", "Our DFT code, r²SCAN DFPT Γ-point phonons, permittivity and Born charges with their ground state (6 atoms, 128 k-points, 128-point k-mesh for the density and further k-points of its own for the field's response): 30 s on 4 vCPUs (Intel Xeon).", "pydefect, finite-size charge corrections, 15 runs: 2 to 4 s each on 4 vCPUs (AMD EPYC), summing to 41 s.", "Its runs, timed or not, include those on the perfect crystal, and any on an element, but not those behind its hull of competing phases."]}}